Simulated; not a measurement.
{"material": "amorphous Zn₃₀Ga₂₉In₂₂Zr₁₉ oxide", "nominal_atomic_percent": {"Ga": 11.86, "In": 9.0, "O": 59.1, "Zn": 12.27, "Zr": 7.77}, "how_its_cells_were_made": "The learned potential PET-MAD-S 1.6 cooled 6 melts of about 99 atoms (starting temperature 3400 to 4000 K) at 74 to 87 K/ps, with its pressure corrected to DFT's, to 45% of their starting temperature, and then to 300 K in a few ps. VASP, in r²SCAN+rVV10 without spin, then relaxed each glass's atoms and volume at 0 K. Springs kept the hot anions from pairing. So fast a quench leaves more disorder than a real glass has, and the composition may really crystallise or unmix.", "cell": "Number 2 of 6. One cell's values scatter about the glass's.", "atoms_in_the_cell": {"Ga": 13, "In": 9, "O": 59, "Zn": 12, "Zr": 7}, "structure": {"method": "A learned potential's quench, last relaxed in r²SCAN+rVV10 by our DFT code.", "cubic_cell_side_angstrom": 10.874, "positions_angstrom": {"Ga": [[5.83, 1.85, 0.84], [6.04, 2.85, 8.28], [8.25, 2.2, 9.95], [8.52, 2.48, 2.31], [7.51, 10.17, 10.47], [2.47, 4.85, 7.7], [10.56, 2.81, 8.28], [2.05, 6.11, 1.24], [5.92, 7.96, 8.65], [6.87, 5.77, 6.83], [7.14, 10.41, 2.74], [0.31, 5.91, 3.75], [0.04, 3.89, 0.2]], "In": [[6.72, 5.32, 3.3], [7.93, 5.44, 10.19], [2.67, 2.5, 10.42], [7.66, 9.78, 5.59], [8.54, 7.7, 1.76], [4.71, 5.0, 10.3], [7.64, 2.69, 5.71], [5.27, 7.66, 1.08], [0.07, 7.88, 10.64]], "O": [[8.91, 0.48, 10.3], [5.24, 1.82, 5.49], [3.18, 4.69, 6.02], [7.33, 5.86, 1.37], [1.81, 9.0, 6.91], [4.65, 1.7, 8.51], [3.52, 9.95, 3.14], [10.67, 8.32, 8.55], [8.3, 0.77, 5.49], [4.74, 4.68, 3.74], [3.4, 7.83, 5.12], [0.01, 6.36, 5.6], [5.79, 6.83, 10.11], [7.33, 9.11, 9.0], [3.17, 0.66, 0.32], [7.6, 1.94, 8.27], [5.49, 6.95, 7.18], [1.14, 9.17, 3.07], [8.45, 9.21, 3.61], [0.82, 0.57, 1.82], [9.61, 6.62, 3.21], [6.39, 4.09, 9.6], [0.83, 4.07, 7.59], [3.29, 4.08, 9.16], [7.04, 9.25, 1.19], [8.97, 7.23, 10.56], [1.88, 7.9, 0.78], [8.04, 6.06, 8.19], [4.52, 9.14, 8.35], [1.98, 6.17, 3.1], [6.22, 3.96, 6.74], [1.88, 3.66, 1.25], [0.0, 9.93, 5.21], [5.85, 7.35, 3.02], [0.48, 4.08, 4.07], [3.88, 5.86, 1.1], [3.06, 2.23, 3.28], [3.01, 0.25, 5.44], [7.49, 2.65, 0.74], [9.38, 3.73, 9.79], [2.32, 6.62, 8.04], [9.99, 9.22, 1.29], [5.82, 0.93, 2.42], [5.99, 10.1, 4.34], [10.78, 1.35, 4.09], [0.51, 5.69, 0.26], [7.56, 5.77, 5.14], [8.63, 0.65, 2.44], [10.16, 3.08, 1.71], [6.07, 0.51, 10.44], [1.02, 9.96, 10.29], [0.65, 2.48, 9.95], [8.38, 8.18, 6.47], [2.63, 0.29, 8.48], [10.76, 0.98, 7.75], [4.55, 3.12, 0.64], [7.63, 3.35, 3.66], [9.53, 3.07, 6.58], [4.13, 9.24, 0.37]], "Zn": [[4.85, 8.54, 4.07], [3.58, 7.8, 7.17], [4.64, 3.64, 5.45], [8.79, 7.87, 8.38], [0.73, 7.27, 7.15], [10.2, 1.04, 5.9], [3.33, 5.94, 4.52], [3.76, 1.05, 6.97], [10.78, 4.35, 5.91], [3.73, 3.9, 2.27], [9.03, 7.08, 5.05], [10.51, 0.18, 0.35]], "Zr": [[0.99, 2.5, 2.9], [4.26, 10.65, 9.69], [10.3, 10.3, 3.23], [4.37, 0.84, 3.91], [2.31, 9.82, 1.37], [0.9, 10.21, 8.29], [2.01, 9.46, 4.89]]}}, "density": {"method": "The volume that VASP's r²SCAN+rVV10 gave after the learned potential's quench.", "known_error": "It was 4% from the measured density (root mean square) in 45 oxide glasses and dense films.", "g_per_cm3": 5.56}, "thermal_conductivity": {"method": "Calculated by the harmonic theory of Allen and Feldman, in r²SCAN+rVV10 without spin, by our plane-wave PAW DFT code. That relaxed the cell's atoms again at its volume, to 0.003 eV/Å, and found its force constants by perturbation theory, at 500 eV and Γ. They were interpolated to 4×4×4 wavevectors, with the long-ranged forces of the Born charges. A mode's diffusivity sums its couplings to the others by the heat flux, and we gave that sum's delta function a Gaussian's standard deviation of 1 meV, which is four spacings of the lower half of the modes. The modes have Bose–Einstein statistics, and the structure is frozen at every temperature. Anharmonicity, the long free paths of sound waves, any electrons' heat and a film's interfaces are left out.", "known_error": "It usually reads low, and it failed its check on films. For about 55 bulk oxide glasses at room temperature, it gave a median 0.8 of the measured value, and 0.65 to 1.1 for eight in ten. About a quarter of those were measured as diffusivities, which we multiplied by our own heat capacities. For 19 oxide and nitride films the median was 0.8 too, but that range was 0.5 to 1.6, and it predicted the changes between one laboratory's films no better than assuming none. In–Zn and In–Ga–Zn oxides read 0.45 to 0.75, and no oxide of Hf or Zr could be checked. Other temperatures are nearly unchecked, and the cold values can be much lower still, as Si₃N₄'s was at 100 K.", "cautions": ["Some of these results are doubtful; see the notes after them."], "at_300_k_w_per_m_k": 0.845, "along_x_y_and_z_at_300_k_w_per_m_k": [0.874, 0.788, 0.873], "by_temperature_w_per_m_k": {"100 K": 0.487, "150 K": 0.633, "200 K": 0.731, "250 K": 0.798, "300 K": 0.845, "400 K": 0.903, "500 K": 0.934, "600 K": 0.953}, "notes_on_the_results": {"cautions": ["In this cell, some interpolated modes away from Γ are imaginary, and are left out."]}}, "dielectric_response": {"method": "Perturbation theory in r²SCAN+rVV10 by our DFT code, on a shifted 2×2×2 mesh, with the ions' part from the harmonic modes at Γ. One soft mode can dominate that part in a cell.", "known_error": "These weren't themselves checked against measurements. In 356 oxide cells both constants were a median 2% above those of a method in VASP, whose static constant erred by about 25% against measured oxides. That one was 1.6 to 1.8 times too high for five of nine films with much La or Zr, and only 0.4 to 0.6 of the four highest measured constants, those of Nb₂O₅, SrTa₂O₆, LaLuO₃ and a bismuth borate.", "electronic_dielectric_constant": 4.02, "static_dielectric_constant": 16.3, "mean_born_charges_e": {"Ga": 2.94, "In": 3.26, "O": -2.15, "Zn": 2.12, "Zr": 4.86}}, "run_times": ["r²SCAN+rVV10 relaxation, perturbation theory with a field and Allen–Feldman sums in our DFT code (100 atoms): 602 s on 16 vCPUs (AMD EPYC)."]}